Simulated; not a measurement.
{"material": "amorphous Sb₂₅Ag₇Ge₇Se₆₁", "nominal_atomic_percent": {"Ag": 7.0, "Ge": 7.0, "Sb": 25.0, "Se": 61.0}, "how_its_cells_were_made": "The learned potential PET-MAD-S 1.6 cooled 6 melts of about 100 atoms (starting temperature 1100 to 1200 K) at 8.5 to 9.5 K/ps, under 1 GPa and with its pressure corrected to DFT's, to 45% of their starting temperature, and then to 300 K in a few ps. VASP, in r²SCAN+rVV10 without spin, then relaxed each glass's atoms and volume at 0 K. The melts were cooled under a load, which was chosen to bring six trial glasses near their measured densities. So fast a quench leaves more disorder than a real glass has, and the composition may really crystallise or unmix.", "cell": "Number 6 of 6. One cell's values scatter about the glass's.", "atoms_in_the_cell": {"Ag": 7, "Ge": 7, "Sb": 25, "Se": 61}, "structure": {"method": "A learned potential's quench, last relaxed in r²SCAN+rVV10 by our DFT code.", "cubic_cell_side_angstrom": 14.381, "positions_angstrom": {"Ag": [[5.44, 4.55, 10.59], [5.68, 7.24, 5.91], [9.17, 2.03, 10.26], [13.28, 0.5, 5.37], [6.22, 13.08, 9.0], [14.21, 2.88, 6.99], [7.72, 6.5, 10.29]], "Ge": [[9.61, 12.63, 9.89], [6.92, 13.9, 4.05], [7.72, 5.13, 3.18], [1.6, 8.69, 11.52], [5.83, 2.19, 2.04], [8.88, 4.58, 12.8], [12.35, 4.79, 5.53]], "Sb": [[2.18, 6.51, 1.08], [2.21, 2.8, 14.31], [6.8, 14.23, 12.83], [4.49, 11.06, 12.91], [0.8, 0.68, 11.12], [3.21, 0.15, 3.04], [13.67, 2.86, 2.32], [12.91, 7.36, 11.7], [13.2, 10.86, 4.65], [10.33, 12.12, 2.15], [2.3, 5.15, 8.69], [8.8, 5.19, 7.02], [12.28, 3.74, 12.5], [10.58, 3.38, 1.13], [4.58, 8.34, 9.37], [14.13, 12.91, 2.05], [3.0, 10.01, 2.3], [2.34, 12.32, 6.25], [12.4, 13.63, 13.19], [7.35, 8.69, 13.99], [9.41, 13.44, 6.48], [3.39, 1.5, 8.02], [10.87, 8.47, 6.82], [6.19, 8.77, 3.21], [1.47, 6.99, 4.73]], "Se": [[14.04, 5.05, 11.19], [0.77, 0.93, 8.55], [9.49, 3.59, 3.45], [13.5, 5.74, 7.45], [6.47, 9.84, 11.81], [8.86, 2.39, 13.8], [2.07, 4.06, 6.38], [6.23, 4.46, 1.49], [6.85, 9.53, 5.47], [3.56, 4.93, 13.89], [11.03, 10.01, 3.58], [8.13, 7.43, 8.03], [14.05, 12.7, 11.43], [0.74, 8.79, 2.81], [10.06, 4.45, 10.75], [9.83, 9.14, 10.88], [3.73, 8.5, 0.25], [3.64, 13.19, 8.33], [10.44, 0.24, 8.94], [6.68, 1.99, 11.23], [2.16, 11.99, 0.91], [2.72, 10.71, 11.0], [9.91, 9.07, 13.24], [8.91, 12.83, 12.14], [4.88, 13.26, 11.44], [3.5, 6.15, 3.34], [7.64, 0.64, 2.1], [10.21, 5.72, 0.06], [10.39, 6.35, 5.21], [0.21, 11.78, 7.73], [2.54, 9.23, 7.9], [14.3, 8.5, 9.84], [12.69, 11.42, 0.5], [7.47, 0.74, 6.03], [6.71, 4.87, 5.34], [8.21, 11.69, 8.17], [11.67, 14.08, 3.12], [12.64, 12.57, 6.67], [6.3, 1.38, 8.96], [13.35, 8.72, 6.08], [1.57, 0.25, 5.25], [4.49, 1.24, 0.33], [1.88, 2.88, 2.55], [8.34, 7.33, 2.6], [0.27, 8.37, 13.42], [4.74, 2.03, 4.13], [11.75, 2.59, 6.08], [13.33, 5.27, 3.44], [4.9, 12.68, 3.98], [6.83, 5.68, 12.48], [4.79, 5.95, 8.24], [14.27, 0.46, 0.26], [7.12, 10.58, 1.38], [8.43, 12.09, 4.24], [3.2, 3.14, 10.18], [3.29, 8.6, 5.76], [12.7, 1.5, 11.25], [14.1, 4.28, 0.2], [11.59, 6.61, 8.55], [3.31, 7.04, 11.25], [11.28, 10.9, 10.25]]}}, "density": {"method": "The volume that VASP's r²SCAN+rVV10 gave after the learned potential's quench.", "known_error": "It was about 4% under the measured density in 32 chalcogenide glasses and films.", "g_per_cm3": 5.09}, "thermal_conductivity": {"method": "Calculated by the harmonic theory of Allen and Feldman, in r²SCAN+rVV10 without spin, by our plane-wave PAW DFT code. That relaxed the cell's atoms again at its volume, to 0.003 eV/Å, and found its force constants by perturbation theory, at 420 eV and Γ. They were interpolated to 4×4×4 wavevectors, with the long-ranged forces of the Born charges. A mode's diffusivity sums its couplings to the others by the heat flux, and we gave that sum's delta function a Gaussian's standard deviation of 0.34 meV, which is four spacings of the lower half of the modes. The modes have Bose–Einstein statistics, and the structure is frozen at every temperature. Anharmonicity, the long free paths of sound waves, any electrons' heat and a film's interfaces are left out.", "known_error": "It usually reads low, and it failed its check on changes. For about 35 chalcogenide glasses and films at room temperature, it gave a median of about 0.75 of the measured value, and 0.6 to 1.15 for eight in ten. Most bulk selenides read about 0.7, as did Ge₂Sb₂Te₅, the best-measured film, while one laboratory's films and two Te-rich glasses mostly read high. It followed the changes among bulk Ge–Ga–Se glasses, but among like tellurides it did worse than assuming none. Other temperatures are unchecked, and many such glasses soften or crystallise below 600 K.", "at_300_k_w_per_m_k": 0.159, "along_x_y_and_z_at_300_k_w_per_m_k": [0.17, 0.146, 0.161], "by_temperature_w_per_m_k": {"100 K": 0.145, "150 K": 0.153, "200 K": 0.156, "250 K": 0.158, "300 K": 0.159, "400 K": 0.16, "500 K": 0.16, "600 K": 0.161}}, "dielectric_response": {"method": "Perturbation theory in r²SCAN+rVV10 by our DFT code, on one shifted k-point, with the ions' part from the harmonic modes at Γ. One soft mode can dominate that part in a cell.", "known_error": "These weren't checked against measurements, and defect levels in a quenched cell's gap can inflate them. In 99 chalcogenide cells the electronic constant was a median 6% above that of a method in VASP, and the static one 9%.", "electronic_dielectric_constant": 9.32, "static_dielectric_constant": 21.2, "mean_born_charges_e": {"Ag": 0.9, "Ge": 2.55, "Sb": 2.97, "Se": -1.61}}, "run_times": ["r²SCAN+rVV10 relaxation, perturbation theory with a field and Allen–Feldman sums in our DFT code (100 atoms): 3,924 s on 16 vCPUs (AMD EPYC)."]}